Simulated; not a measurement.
{"formula": "MgCuP", "space_group": "P6_3mc", "property": "spin–orbit splittings at the band edges", "method": {"name": "r²SCAN with spin–orbit coupling", "program": "dft", "known_error": "In our tests on 11 semiconductors with no atom heavier than tellurium, r²SCAN's split-off energies were typically 5% under the measured ones (in Carrier and Wei, arXiv:cond-mat/0403409), while its gaps are usually too narrow, and its spin splittings have had only one test against measurement (Sakano et al., arXiv:1205.3005)."}, "notes": ["The bands, and so the gap, were made self-consistent with spin–orbit coupling, with no atom moved.", "Coordinates of k are in the reciprocal axes of the conventional cell."], "caution": "The crystal's structure or ground state is in some doubt; see the notes after the results.", "structure": {"cell": {"a": 3.955, "c": 6.577}, "sites": [["Mg", "2a", 0, 0, 0], ["Cu", "2b", "1/3", "2/3", 0.2012], ["P", "2b", "1/3", "2/3", 0.8003]], "relaxed_in": "r²SCAN", "starting_structure": "a calculated one from the Open Quantum Materials Database"}, "values": {"r²SCAN_gap_without_the_coupling_eV": 0.71, "r²SCAN_gap_with_the_coupling_eV": 0.69, "valence_top_at": "Γ", "conduction_bottom_at": "near k = (0.47, 0, 0.35)", "valence_spin_splitting_meV": 0, "valence_spin_splitting_coefficient_α_eV_Å": "under 0.05", "conduction_spin_splitting_meV": 2}, "ground_state": {"method": "r²SCAN", "program": "dft", "energy_above_hull_meV_per_atom": 48, "magnetic_order": "none"}, "notes_on_the_results": {"notes": ["Without the coupling, the valence edge at Γ has three levels within 263 meV. With it, the second pair of levels there lies 30 meV lower than the first, and the third 278 meV lower. The closest fit to one threefold level has a split-off energy of 43 meV. That doesn't count as a value, since unrelated levels can fit so small an energy by chance.", "Without the coupling, the conduction edge isn't a threefold level that lies clear of the other bands, so it gets no split-off energy.", "Spins at the valence edge: the band's two branches lie within 1 meV of each other. Near Γ they have no splitting that is linear in k, or one with a coefficient under 0.05 eV Å. The fit gives about 0.005, which is too small to be resolved here.", "Spins at the conduction edge: the band's two branches lie 2.3 meV apart. The edge lies 0.148 Å⁻¹ from L, where time reversal makes them meet, and 284 meV lower than the band there. That is more than the splitting, so the edge has been moved by something else, and no linear coefficient describes it.", "The remaining notes are on the crystal's structure and ground state.", "The crystal lies 48 meV per atom above another structure of this formula, one from the Materials Project in space group Pnma.", "At its size, the gap in r²SCAN is typically 20 to 40% too narrow, by our tests, and can be under half the real one."]}, "run_times": {"this_property": ["r²SCAN+SOC single point with band energies (6 atoms, 196 k-points, with a search for the band edges over many further k-points): 23 s on 16 vCPUs (Intel Xeon)."]}}